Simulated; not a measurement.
{"material": "amorphous Al₀.₇Ca₀.₃O₁.₃₅ on 3C-SiC", "family": "amorphous insulators on silicon, germanium and other cubic channels", "design": {"channel": "3C-SiC", "host": "Al", "guest": "Ca", "share": 0.3, "nitrogen": 0}, "what": "one periodic stack of amorphous Al₀.₇Ca₀.₃O₁.₃₅ and 3C-SiC(001), with two interfaces", "formula": "Al28Ca12C60O74Si70", "method": "A stack is periodic, with two abrupt interfaces on 3C-SiC(001), and has no native oxide, interlayer, hydrogen or fixed charge. Both of the channel's faces end in Si. The insulator has just enough extra anions to take the electrons of the faces' cut bonds. The insulator was melted and quenched between the faces by the learned potential PET-MAD, with every mass set to 25 u, under restraints that keep the channel whole, its back bonds free of anions, the anions apart and the film unpolarised. Then r²SCAN relaxed it for up to about eight steps at one k-point, with the channel's inner planes held, and lined up the two sides by the potentials at their atoms. The insulator's edges are medians over 6 cells of the glass alone, which PET-MAD quenched and r²SCAN relaxed. They are from PBE0 with 1/ε∞ of exact exchange, in one snapshot of PET-MAD's zero-point and 300 K vibrations. The channel's edges are HSE06's at r²SCAN's lattice, with the valence edge raised as spin–orbit coupling raises r²SCAN's. The code is our DFT code, but for the channel's lattice and spin–orbit shift and the glass's ε∞, which are VASP's.", "check_against_measurements": {"summary": "This method failed its check, against internal photoemission from one group on 12 channels and photoemission from seven groups on silicon. Between channels, a change in the insulator's conduction edge over the channel's valence edge was 0.68 eV off (root mean square), where 0.5 was allowed and predicting no change gives 0.70. A change of insulator was 0.69 eV off for electrons, against 0.64, and 0.87 for holes, against 0.92. Without silica, both were about twice as far off as predicting no change. Against internal photoemission, the conduction edges of insulators other than silica lay 0.5 eV too low on silicon, on average, and 0.5 eV too high on germanium. Barriers for holes were 0.7 eV too high on average, and Al₂O₃'s and HfO₂'s on silicon 0.9 to 2.3 eV too high. Nine of the alloy channels weren't compared, SiGe among them. The channel's gap, which the barrier for electrons subtracts, is unchecked, as are the density, the permittivity and the bonds.", "properties": {}}, "caveats": ["The potential feels no long-range field, and it sets where the ions near the interface end up, and so the interface's dipole. Melting eight pairs again in r²SCAN moved their mean barriers by up to 0.7 eV, and the standard errors leave that out.", "A stack has a gap if r²SCAN gives it over 0.3 eV at its one k-point. The others are averaged in, and the mean is unsound if they are the majority.", "By our own rule, a cell is partly crystallised if its cations' strongest Bragg peak is over half a perfect crystal's. Glassy ones have 0.15 to 0.4 of it, and some lie between.", "The hybrid's gaps of these glasses can miss those of real films by about 2 eV either way. Silica's is 9.9 eV against a measured 8.9 (Afanas'ev and Stesmans, 2000)."], "this_stack": {"electron_barrier_ev": 2.827, "hole_barrier_ev": 1.818, "r2scan_gap_at_one_k_point_ev": 2.381}, "mean_of_all_stacks": {"electron_barrier_ev": 2.824, "hole_barrier_ev": 1.827, "percent_with_a_gap": 100.0}, "partly_crystallised": false, "strongest_bragg_peak_of_the_cations": 0.253, "mean_atom_of_the_channel_faces": {"bonds_to_insulator_anions": 2.0, "bonds_to_insulator_cations": 0.0, "bonds_along_the_face": 0.0, "share_with_under_four_bonds": 0.0}, "largest_force_left_ev_angstrom": 0.044, "quench_ps": 14.1, "structure_from_learned_potential": {"lattice_angstrom": [[8.708, 4.354, 0.0], [-4.354, 8.708, 0.0], [0.0, 0.0, 31.47]], "sites_fractional": [["Si", 0.011, 0.0049, 0.4127], ["Si", 0.2985, 0.1003, 0.4141], ["Si", 0.2237, 0.4176, 0.4189], ["Si", 0.5104, 0.5025, 0.4121], ["Si", 0.3763, 0.7871, 0.4242], ["Si", 0.7241, 0.915, 0.4156], ["Si", 0.5844, 0.1941, 0.4117], ["Si", 0.8761, 0.2792, 0.4197], ["Si", 0.806, 0.6005, 0.4134], ["Si", 0.0858, 0.6988, 0.4082], ["C", 0.2483, 0.2564, 0.383], ["C", 0.3516, 0.9438, 0.384], ["C", 0.4505, 0.6558, 0.383], ["C", 0.5504, 0.3503, 0.379], ["C", 0.6522, 0.0502, 0.379], ["C", 0.7508, 0.7532, 0.3817], ["C", 0.8515, 0.4426, 0.3836], ["C", 0.9477, 0.1517, 0.3802], ["C", 0.0493, 0.8538, 0.3776], ["C", 0.1526, 0.5484, 0.3794], ["Si", 0.099, 0.2044, 0.3469], ["Si", 0.2031, 0.8998, 0.3457], ["Si", 0.3018, 0.6017, 0.3457], ["Si", 0.3976, 0.3011, 0.3456], ["Si", 0.5001, 0.9954, 0.3468], ["Si", 0.5993, 0.7047, 0.3469], ["Si", 0.7019, 0.3986, 0.3456], ["Si", 0.8005, 0.1008, 0.3448], ["Si", 0.8989, 0.8015, 0.3447], ["Si", 0.0012, 0.4948, 0.3465], ["C", 0.15, 0.05, 0.3113], ["C", 0.45, 0.15, 0.3113], ["C", 0.35, 0.45, 0.3113], ["C", 0.65, 0.55, 0.3113], ["C", 0.55, 0.85, 0.3113], ["C", 0.85, 0.95, 0.3113], ["C", 0.75, 0.25, 0.3113], ["C", 0.05, 0.35, 0.3113], ["C", 0.95, 0.65, 0.3113], ["C", 0.25, 0.75, 0.3113], ["Si", 0.0, 0.0, 0.2767], ["Si", 0.3, 0.1, 0.2767], ["Si", 0.2, 0.4, 0.2767], ["Si", 0.5, 0.5, 0.2767], ["Si", 0.4, 0.8, 0.2767], ["Si", 0.7, 0.9, 0.2767], ["Si", 0.6, 0.2, 0.2767], ["Si", 0.9, 0.3, 0.2767], ["Si", 0.8, 0.6, 0.2767], ["Si", 0.1, 0.7, 0.2767], ["C", 0.25, 0.25, 0.2421], ["C", 0.35, 0.95, 0.2421], ["C", 0.45, 0.65, 0.2421], ["C", 0.55, 0.35, 0.2421], ["C", 0.65, 0.05, 0.2421], ["C", 0.75, 0.75, 0.2421], ["C", 0.85, 0.45, 0.2421], ["C", 0.95, 0.15, 0.2421], ["C", 0.05, 0.85, 0.2421], ["C", 0.15, 0.55, 0.2421], ["Si", 0.1, 0.2, 0.2075], ["Si", 0.2, 0.9, 0.2075], ["Si", 0.3, 0.6, 0.2075], ["Si", 0.4, 0.3, 0.2075], ["Si", 0.5, 1.0, 0.2075], ["Si", 0.6, 0.7, 0.2075], ["Si", 0.7, 0.4, 0.2075], ["Si", 0.8, 0.1, 0.2075], ["Si", 0.9, 0.8, 0.2075], ["Si", 1.0, 0.5, 0.2075], ["C", 0.15, 0.05, 0.1729], ["C", 0.45, 0.15, 0.1729], ["C", 0.35, 0.45, 0.1729], ["C", 0.65, 0.55, 0.1729], ["C", 0.55, 0.85, 0.1729], ["C", 0.85, 0.95, 0.1729], ["C", 0.75, 0.25, 0.1729], ["C", 0.05, 0.35, 0.1729], ["C", 0.95, 0.65, 0.1729], ["C", 0.25, 0.75, 0.1729], ["Si", 0.0, 0.0, 0.1384], ["Si", 0.3, 0.1, 0.1384], ["Si", 0.2, 0.4, 0.1384], ["Si", 0.5, 0.5, 0.1384], ["Si", 0.4, 0.8, 0.1384], ["Si", 0.7, 0.9, 0.1384], ["Si", 0.6, 0.2, 0.1384], ["Si", 0.9, 0.3, 0.1384], ["Si", 0.8, 0.6, 0.1384], ["Si", 0.1, 0.7, 0.1384], ["C", 0.25, 0.25, 0.1038], ["C", 0.35, 0.95, 0.1038], ["C", 0.45, 0.65, 0.1038], ["C", 0.55, 0.35, 0.1038], ["C", 0.65, 0.05, 0.1038], ["C", 0.75, 0.75, 0.1038], ["C", 0.85, 0.45, 0.1038], ["C", 0.95, 0.15, 0.1038], ["C", 0.05, 0.85, 0.1038], ["C", 0.15, 0.55, 0.1038], ["Si", 0.0972, 0.2006, 0.0693], ["Si", 0.2015, 0.8999, 0.0705], ["Si", 0.3037, 0.6025, 0.068], ["Si", 0.4015, 0.3039, 0.0695], ["Si", 0.4971, 0.9988, 0.0692], ["Si", 0.5948, 0.7006, 0.0681], ["Si", 0.7033, 0.3999, 0.0685], ["Si", 0.8022, 0.0984, 0.0702], ["Si", 0.899, 0.799, 0.0707], ["Si", 0.996, 0.4977, 0.0681], ["C", 0.1517, 0.0487, 0.0368], ["C", 0.4497, 0.1527, 0.036], ["C", 0.3567, 0.4538, 0.0314], ["C", 0.6496, 0.5519, 0.0343], ["C", 0.5385, 0.85, 0.031], ["C", 0.849, 0.947, 0.0363], ["C", 0.7567, 0.2448, 0.0341], ["C", 0.0437, 0.3464, 0.0315], ["C", 0.946, 0.6522, 0.0356], ["C", 0.2497, 0.7544, 0.034], ["Si", 0.0062, 0.9815, 0.0042], ["Si", 0.2941, 0.1173, 0.0038], ["Si", 0.1981, 0.4036, 0.0014], ["Si", 0.5185, 0.4833, 0.9963], ["Si", 0.3746, 0.8242, 0.9937], ["Si", 0.6969, 0.9053, 0.002], ["Si", 0.6051, 0.1883, 0.0038], ["Si", 0.9028, 0.265, 0.9939], ["Si", 0.793, 0.6231, 0.0006], ["Si", 0.0973, 0.6967, 0.0033], ["O", 0.4243, 0.7741, 0.4737], ["Al", 0.706, 0.4231, 0.9304], ["Ca", 0.9923, 0.748, 0.7365], ["O", 0.1626, 0.0284, 0.5444], ["Al", 0.2733, 0.6714, 0.9], ["O", 0.7466, 0.7684, 0.9765], ["O", 0.5486, 0.5537, 0.95], ["Al", 0.3755, 0.147, 0.6519], ["O", 0.7229, 0.5024, 0.743], ["O", 0.2133, 0.7422, 0.4386], ["O", 0.2995, 0.9179, 0.7772], ["O", 0.4878, 0.0059, 0.6561], ["Al", 0.8711, 0.1295, 0.7152], ["O", 0.6562, 0.5491, 0.4408], ["Ca", 0.5146, 0.3774, 0.74], ["O", 0.5512, 0.2681, 0.8062], ["O", 0.4682, 0.9155, 0.5481], ["Al", 0.653, 0.1368, 0.784], ["O", 0.0253, 0.8332, 0.8013], ["O", 0.9562, 0.2514, 0.4632], ["O", 0.1584, 0.8142, 0.677], ["O", 0.8378, 0.2866, 0.9457], ["Al", 0.6043, 0.9896, 0.699], ["Ca", 0.1652, 0.3661, 0.6846], ["O", 0.3397, 0.985, 0.9743], ["O", 0.9267, 0.2927, 0.695], ["Ca", 0.3661, 0.7655, 0.7238], ["Al", 0.1811, 0.6996, 0.6336], ["O", 0.7178, 0.2399, 0.4402], ["O", 0.6808, 0.7019, 0.5141], ["O", 0.7245, 0.955, 0.5304], ["Al", 0.8104, 0.1845, 0.8978], ["O", 0.1091, 0.4893, 0.5412], ["O", 0.3498, 0.7499, 0.9476], ["O", 0.782, 0.7753, 0.597], ["O", 0.4433, 0.1509, 0.4386], ["Ca", 0.3641, 0.9625, 0.8983], ["O", 0.2388, 0.8045, 0.864], ["O", 0.7529, 0.0688, 0.6777], ["O", 0.9922, 0.0002, 0.7166], ["O", 0.6283, 0.3981, 0.5267], ["Al", 0.8074, 0.7989, 0.542], ["O", 0.5076, 0.5725, 0.6981], ["O", 0.991, 0.2553, 0.5478], ["O", 0.0347, 0.0259, 0.6179], ["O", 0.9858, 0.8005, 0.5369], ["O", 0.6102, 0.8182, 0.7175], ["Al", 0.6695, 0.6455, 0.7093], ["Al", 0.1781, 0.4819, 0.7756], ["O", 0.8206, 0.6579, 0.6796], ["Al", 0.0643, 0.9063, 0.5734], ["O", 0.5721, 0.8045, 0.8833], ["Al", 0.6547, 0.9469, 0.861], ["Al", 0.5704, 0.6307, 0.894], ["O", 0.1468, 0.5518, 0.9805], ["O", 0.5693, 0.3287, 0.9768], ["O", 0.0129, 0.4896, 0.7511], ["Ca", 0.8686, 0.2226, 0.6285], ["Al", 0.4448, 0.489, 0.6517], ["O", 0.2482, 0.2574, 0.977], ["Al", 0.3178, 0.9699, 0.5692], ["Al", 0.7046, 0.5288, 0.4995], ["O", 0.6512, 0.2801, 0.8958], ["Al", 0.5692, 0.8544, 0.5038], ["O", 0.3531, 0.2771, 0.8787], ["Al", 0.8657, 0.3943, 0.7394], ["Al", 0.6588, 0.3904, 0.5813], ["O", 0.8076, 0.2176, 0.7614], ["Al", 0.0205, 0.4519, 0.5872], ["Ca", 0.639, 0.9829, 0.5988], ["O", 0.2819, 0.5658, 0.6503], ["O", 0.2323, 0.1124, 0.6856], ["Ca", 0.9609, 0.4679, 0.864], ["O", 0.1376, 0.435, 0.4613], ["O", 0.8331, 0.4621, 0.5992], ["O", 0.7167, 0.9899, 0.8087], ["O", 0.97, 0.1164, 0.977], ["O", 0.1625, 0.4234, 0.8265], ["O", 0.1591, 0.5345, 0.9002], ["Al", 0.1062, 0.9887, 0.6736], ["O", 0.0285, 0.6154, 0.6181], ["O", 0.4163, 0.3151, 0.6672], ["Ca", 0.1759, 0.6715, 0.5089], ["O", 0.7974, 0.0087, 0.8897], ["O", 0.0533, 0.841, 0.9774], ["O", 0.5472, 0.1059, 0.7388], ["O", 0.8267, 0.5111, 0.9663], ["Ca", 0.7739, 0.1836, 0.5153], ["Al", 0.2013, 0.8031, 0.8075], ["O", 0.2202, 0.8177, 0.5901], ["O", 0.9478, 0.6597, 0.4361], ["O", 0.9265, 0.2433, 0.8607], ["O", 0.3089, 0.1261, 0.5994], ["O", 0.6492, 0.0488, 0.9767], ["O", 0.5601, 0.4975, 0.6114], ["O", 0.7237, 0.54, 0.887], ["O", 0.1548, 0.0476, 0.4382], ["O", 0.873, 0.9573, 0.4388], ["O", 0.2311, 0.655, 0.7729], ["Al", 0.5158, 0.2387, 0.8608], ["O", 0.516, 0.0602, 0.862], ["Ca", 0.9366, 0.027, 0.8279], ["Al", 0.2751, 0.4312, 0.8694], ["Al", 0.8443, 0.6342, 0.6255], ["O", 0.4068, 0.568, 0.876], ["O", 0.6158, 0.9137, 0.4526], ["O", 0.3779, 0.4573, 0.4396], ["Ca", 0.3197, 0.1295, 0.7605], ["Al", 0.1282, 0.176, 0.5808], ["O", 0.8721, 0.4858, 0.4954], ["Al", 0.0181, 0.3816, 0.5016], ["O", 0.2818, 0.3658, 0.7475], ["O", 0.689, 0.2116, 0.5873], ["O", 0.0951, 0.3153, 0.6176]]}, "structure_after_r2scan": {"lattice_angstrom": [[8.708, 4.354, 0.0], [-4.354, 8.708, 0.0], [0.0, 0.0, 31.47]], "sites_fractional": [["Si", 0.0115, 0.0051, 0.4124], ["Si", 0.2989, 0.1, 0.4137], ["Si", 0.2228, 0.4169, 0.419], ["Si", 0.5101, 0.5018, 0.412], ["Si", 0.3777, 0.7858, 0.4234], ["Si", 0.7236, 0.9161, 0.4162], ["Si", 0.5852, 0.1938, 0.4117], ["Si", 0.8769, 0.279, 0.4193], ["Si", 0.8064, 0.5998, 0.4135], ["Si", 0.0873, 0.6991, 0.4084], ["C", 0.2484, 0.2564, 0.3828], ["C", 0.352, 0.943, 0.3837], ["C", 0.4509, 0.6547, 0.3825], ["C", 0.5506, 0.3501, 0.379], ["C", 0.6523, 0.0498, 0.3789], ["C", 0.7501, 0.7533, 0.3822], ["C", 0.8515, 0.4424, 0.3834], ["C", 0.948, 0.1515, 0.3799], ["C", 0.0498, 0.8535, 0.3777], ["C", 0.1526, 0.5481, 0.3795], ["Si", 0.0991, 0.2042, 0.3469], ["Si", 0.2032, 0.8996, 0.3458], ["Si", 0.3018, 0.6012, 0.3458], ["Si", 0.3978, 0.3014, 0.3458], ["Si", 0.5004, 0.9953, 0.3469], ["Si", 0.5996, 0.7045, 0.347], ["Si", 0.7019, 0.3983, 0.3458], ["Si", 0.8005, 0.1007, 0.3449], ["Si", 0.8988, 0.8016, 0.3452], ["Si", 0.0012, 0.495, 0.3466], ["C", 0.15, 0.05, 0.3113], ["C", 0.45, 0.15, 0.3113], ["C", 0.35, 0.45, 0.3113], ["C", 0.65, 0.55, 0.3113], ["C", 0.55, 0.85, 0.3113], ["C", 0.85, 0.95, 0.3113], ["C", 0.75, 0.25, 0.3113], ["C", 0.05, 0.35, 0.3113], ["C", 0.95, 0.65, 0.3113], ["C", 0.25, 0.75, 0.3113], ["Si", 0.0, 0.0, 0.2767], ["Si", 0.3, 0.1, 0.2767], ["Si", 0.2, 0.4, 0.2767], ["Si", 0.5, 0.5, 0.2767], ["Si", 0.4, 0.8, 0.2767], ["Si", 0.7, 0.9, 0.2767], ["Si", 0.6, 0.2, 0.2767], ["Si", 0.9, 0.3, 0.2767], ["Si", 0.8, 0.6, 0.2767], ["Si", 0.1, 0.7, 0.2767], ["C", 0.25, 0.25, 0.2421], ["C", 0.35, 0.95, 0.2421], ["C", 0.45, 0.65, 0.2421], ["C", 0.55, 0.35, 0.2421], ["C", 0.65, 0.05, 0.2421], ["C", 0.75, 0.75, 0.2421], ["C", 0.85, 0.45, 0.2421], ["C", 0.95, 0.15, 0.2421], ["C", 0.05, 0.85, 0.2421], ["C", 0.15, 0.55, 0.2421], ["Si", 0.1, 0.2, 0.2075], ["Si", 0.2, 0.9, 0.2075], ["Si", 0.3, 0.6, 0.2075], ["Si", 0.4, 0.3, 0.2075], ["Si", 0.5, 1.0, 0.2075], ["Si", 0.6, 0.7, 0.2075], ["Si", 0.7, 0.4, 0.2075], ["Si", 0.8, 0.1, 0.2075], ["Si", 0.9, 0.8, 0.2075], ["Si", 1.0, 0.5, 0.2075], ["C", 0.15, 0.05, 0.1729], ["C", 0.45, 0.15, 0.1729], ["C", 0.35, 0.45, 0.1729], ["C", 0.65, 0.55, 0.1729], ["C", 0.55, 0.85, 0.1729], ["C", 0.85, 0.95, 0.1729], ["C", 0.75, 0.25, 0.1729], ["C", 0.05, 0.35, 0.1729], ["C", 0.95, 0.65, 0.1729], ["C", 0.25, 0.75, 0.1729], ["Si", 0.0, 0.0, 0.1384], ["Si", 0.3, 0.1, 0.1384], ["Si", 0.2, 0.4, 0.1384], ["Si", 0.5, 0.5, 0.1384], ["Si", 0.4, 0.8, 0.1384], ["Si", 0.7, 0.9, 0.1384], ["Si", 0.6, 0.2, 0.1384], ["Si", 0.9, 0.3, 0.1384], ["Si", 0.8, 0.6, 0.1384], ["Si", 0.1, 0.7, 0.1384], ["C", 0.25, 0.25, 0.1038], ["C", 0.35, 0.95, 0.1038], ["C", 0.45, 0.65, 0.1038], ["C", 0.55, 0.35, 0.1038], ["C", 0.65, 0.05, 0.1038], ["C", 0.75, 0.75, 0.1038], ["C", 0.85, 0.45, 0.1038], ["C", 0.95, 0.15, 0.1038], ["C", 0.05, 0.85, 0.1038], ["C", 0.15, 0.55, 0.1038], ["Si", 0.0973, 0.2, 0.069], ["Si", 0.2017, 0.8998, 0.0703], ["Si", 0.3036, 0.602, 0.0678], ["Si", 0.4019, 0.3033, 0.0692], ["Si", 0.497, 0.9982, 0.0689], ["Si", 0.5951, 0.6998, 0.068], ["Si", 0.7033, 0.3995, 0.0683], ["Si", 0.8025, 0.0981, 0.0699], ["Si", 0.8989, 0.7986, 0.0705], ["Si", 0.9963, 0.4976, 0.0679], ["C", 0.1521, 0.0482, 0.0368], ["C", 0.4499, 0.1519, 0.0358], ["C", 0.3569, 0.4531, 0.0314], ["C", 0.649, 0.551, 0.0343], ["C", 0.5387, 0.8489, 0.031], ["C", 0.8492, 0.9466, 0.0363], ["C", 0.7569, 0.2444, 0.0342], ["C", 0.0437, 0.3459, 0.0315], ["C", 0.9458, 0.6515, 0.0356], ["C", 0.2497, 0.7539, 0.0342], ["Si", 0.0063, 0.9817, 0.0042], ["Si", 0.2946, 0.1158, 0.0035], ["Si", 0.1983, 0.4028, 0.0013], ["Si", 0.5181, 0.4826, 0.9962], ["Si", 0.3748, 0.822, 0.9939], ["Si", 0.6975, 0.9034, 0.002], ["Si", 0.6057, 0.1868, 0.0039], ["Si", 0.9033, 0.2652, 0.9939], ["Si", 0.7931, 0.6206, 0.0006], ["Si", 0.0972, 0.697, 0.0035], ["O", 0.4316, 0.7723, 0.4719], ["Al", 0.7049, 0.4146, 0.931], ["Ca", 0.9953, 0.7359, 0.7366], ["O", 0.1647, 0.0169, 0.5443], ["Al", 0.2765, 0.6608, 0.9007], ["O", 0.7468, 0.7661, 0.9768], ["O", 0.5467, 0.5506, 0.9496], ["Al", 0.3754, 0.1351, 0.6519], ["O", 0.7223, 0.4868, 0.7423], ["O", 0.2154, 0.7415, 0.4387], ["O", 0.3007, 0.9035, 0.7774], ["O", 0.4864, 0.9931, 0.6562], ["Al", 0.8705, 0.1151, 0.7146], ["O", 0.6568, 0.5464, 0.4407], ["Ca", 0.5128, 0.3654, 0.7411], ["O", 0.554, 0.2553, 0.8069], ["O", 0.4714, 0.9093, 0.548], ["Al", 0.6534, 0.1238, 0.7841], ["O", 0.0262, 0.8229, 0.8012], ["O", 0.957, 0.2505, 0.4627], ["O", 0.1631, 0.8023, 0.6771], ["O", 0.8409, 0.2838, 0.9451], ["Al", 0.6036, 0.9759, 0.6991], ["Ca", 0.1663, 0.3529, 0.685], ["O", 0.3401, 0.9826, 0.9742], ["O", 0.9272, 0.2782, 0.6947], ["Ca", 0.3685, 0.752, 0.7249], ["Al", 0.1853, 0.6888, 0.6336], ["O", 0.7187, 0.2399, 0.4399], ["O", 0.6817, 0.6953, 0.5139], ["O", 0.7305, 0.9458, 0.532], ["Al", 0.8103, 0.1751, 0.8984], ["O", 0.1113, 0.4781, 0.542], ["O", 0.3497, 0.7464, 0.9478], ["O", 0.7845, 0.7633, 0.5974], ["O", 0.4432, 0.1509, 0.4379], ["Ca", 0.3629, 0.9508, 0.8985], ["O", 0.239, 0.7915, 0.8641], ["O", 0.7517, 0.0545, 0.6771], ["O", 0.9925, 0.9866, 0.7158], ["O", 0.6322, 0.3902, 0.5266], ["Al", 0.8098, 0.7882, 0.5427], ["O", 0.5064, 0.5597, 0.6985], ["O", 0.9943, 0.2421, 0.5465], ["O", 0.0369, 0.0132, 0.6178], ["O", 0.9881, 0.7887, 0.537], ["O", 0.6105, 0.8045, 0.7174], ["Al", 0.6698, 0.6313, 0.7093], ["Al", 0.1762, 0.4686, 0.7759], ["O", 0.8212, 0.6445, 0.6798], ["Al", 0.0668, 0.8951, 0.5733], ["O", 0.5732, 0.7934, 0.8829], ["Al", 0.6555, 0.9367, 0.8619], ["Al", 0.5721, 0.6206, 0.8936], ["O", 0.1468, 0.5518, 0.9812], ["O", 0.5703, 0.3274, 0.9768], ["O", 0.0138, 0.4749, 0.7499], ["Ca", 0.8717, 0.2105, 0.628], ["Al", 0.4463, 0.4754, 0.6519], ["O", 0.2485, 0.2565, 0.9773], ["Al", 0.3201, 0.9601, 0.5691], ["Al", 0.7066, 0.5222, 0.4997], ["O", 0.6509, 0.2701, 0.8966], ["Al", 0.5728, 0.8494, 0.504], ["O", 0.3535, 0.267, 0.8786], ["Al", 0.8656, 0.3797, 0.739], ["Al", 0.6633, 0.3795, 0.5811], ["O", 0.8077, 0.2032, 0.7609], ["Al", 0.0249, 0.4441, 0.5885], ["Ca", 0.6425, 0.9727, 0.5998], ["O", 0.284, 0.552, 0.6489], ["O", 0.2318, 0.1009, 0.6853], ["Ca", 0.9627, 0.4542, 0.8672], ["O", 0.1387, 0.433, 0.4619], ["O", 0.8372, 0.4515, 0.5992], ["O", 0.717, 0.9785, 0.8096], ["O", 0.971, 0.1163, 0.977], ["O", 0.1601, 0.4172, 0.8276], ["O", 0.1646, 0.5214, 0.9021], ["Al", 0.1075, 0.9757, 0.6732], ["O", 0.0308, 0.6062, 0.6189], ["O", 0.4163, 0.3023, 0.6679], ["Ca", 0.1713, 0.6578, 0.5079], ["O", 0.7975, 0.999, 0.8908], ["O", 0.0533, 0.8411, 0.9777], ["O", 0.547, 0.0922, 0.7391], ["O", 0.8251, 0.5064, 0.9667], ["Ca", 0.7772, 0.1714, 0.5148], ["Al", 0.2012, 0.7898, 0.8076], ["O", 0.2233, 0.8074, 0.5902], ["O", 0.9489, 0.6586, 0.4358], ["O", 0.928, 0.23, 0.8613], ["O", 0.3104, 0.1169, 0.5992], ["O", 0.6502, 0.0472, 0.977], ["O", 0.5646, 0.4831, 0.6123], ["O", 0.7245, 0.5286, 0.8871], ["O", 0.1554, 0.0484, 0.4376], ["O", 0.8742, 0.9578, 0.4384], ["O", 0.2286, 0.6421, 0.7726], ["Al", 0.5165, 0.2276, 0.8614], ["O", 0.5176, 0.0498, 0.8639], ["Ca", 0.9374, 0.0141, 0.8292], ["Al", 0.2765, 0.4213, 0.8696], ["Al", 0.8463, 0.6229, 0.626], ["O", 0.4088, 0.558, 0.8754], ["O", 0.6215, 0.9223, 0.4548], ["O", 0.3772, 0.4572, 0.4393], ["Ca", 0.3167, 0.1135, 0.759], ["Al", 0.1304, 0.1661, 0.5799], ["O", 0.8757, 0.4847, 0.4959], ["Al", 0.0188, 0.3745, 0.5021], ["O", 0.2799, 0.3505, 0.7487], ["O", 0.6926, 0.2009, 0.5868], ["O", 0.0966, 0.3037, 0.6173]]}, "definitions": "The barrier for holes is the channel's valence edge less the insulator's, and that for electrons is the insulator's conduction edge less the channel's. By our own rule, the glass's valence edge passes over one filled level for every 20 anions, which in oxides usually puts it 0.2 to 0.7 eV under the highest, and with nitrogen can put it further. Its conduction edge passes over up to as many empty levels that are spread over fewer than ten atoms.", "run_times": ["r²SCAN and HSE06 on the channel's crystal in our DFT code (8 atoms): 9 s on 16 vCPUs (AMD EPYC).", "melt, quench and vibrations of the glass with PET-MAD, 6 runs (120 atoms): 1,281 to 2,503 s each on 4 vCPUs (AMD EPYC, Intel Xeon).", "r²SCAN relaxation of the glass in our DFT code, 6 runs (120 atoms): 113 to 518 s each on 16 vCPUs (AMD EPYC, Intel Xeon).", "levels of the glass in our DFT code, once with HSE06 and twice with dielectric-dependent PBE0, 6 runs (120 atoms): 210 to 281 s each on 16 vCPUs (AMD EPYC).", "melt and quench of the insulator on the channel with PET-MAD, 10 runs (244 atoms): 1,217 to 2,114 s each on 16 vCPUs (AMD EPYC).", "r²SCAN relaxation of the stack in our DFT code, 10 runs (244 atoms): 68 to 233 s each on 16 vCPUs (AMD EPYC, Intel Xeon)."]}